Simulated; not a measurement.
{"fragment": "Mo(CH3)F4", "formula": "MoCH3F4", "face": "Mo(110)", "about": "Part of a network of reactions for the thermal atomic layer deposition of Mo on itself. The slab was cut from the crystal at rev-vdW-DF2's lattice (a = 3.149 Å), and is 6.7 Å thick, with its lowest 50% of atoms held. In rev-vdW-DF2's tests of this slab with Cl, CO and an adatom, a finer k-mesh than the energies' moved an energy of adsorption by up to 0.03 eV (1.5%), a wider cell (where the site was the same) by 0.02 eV (0.8%), and more held layers by 0.02 eV (0.9%), where the percentages are of those energies' mean size. ", "method": "Plane-wave PAW DFT. rev-vdW-DF2 made the structures and vibrations, from starts that learned potentials proposed, and r²SCAN+rVV10, optB88-vdW and RPBE are single points on those structures. optB88-vdW is close kin to rev-vdW-DF2, so their agreement shows little, and RPBE has no dispersion, so it binds large fragments too weakly. A star marks what is adsorbed. Each fragment is alone in its cell on a clean face, where a film that grows is crowded and rough. Energies are electronic, with no zero-point energy unless they say so. The slab is Mo64, with its lowest 32 atoms held, in a cell of 1.12 nm² by 25 Å, with a dipole correction. Its k-mesh is 2×2 shifted for structures and 3×3 for energies, which are extrapolated from a Gaussian smearing of 0.2 eV. Each energy had a search for lower electronic states. rev-vdW-DF2's also tested for a magnet, and the other methods have spin only where it found one. Free molecules and solids were relaxed in rev-vdW-DF2 too, in cells and meshes of their own, and each method has one cutoff for them and the slab. Atoms count as bonded within 1.22 times the sum of their covalent radii plus 0.1 Å, and hollows of different stacking aren't told apart. Wavenumbers are with the slab held still, so by the reduced mass the stretch of a bond to one of its atoms is too low, by up to about half where that atom is much the lighter.", "search": "The learned potential PET-MAD relaxed 112 starts, which were made by docking it at random sites. It then tried 96 changes to the lowest. Another learned potential relaxed 144 more starts. DFT relaxed 5 of the proposed structures.", "known_errors": ["Against 9 binding energies of H, O and small molecules on Ru, Rh and Ir, derived from measurements, the mean absolute error was 0.33 eV (29% of the mean size) in rev-vdW-DF2, 0.49 (43%) in r²SCAN+rVV10, 0.33 (29%) in optB88-vdW and 0.29 (25%) in RPBE. In rev-vdW-DF2, all of them were too strong. RPBE's error is mostly that of NH₃ and two alkanes, which it binds too weakly or not at all. In rev-vdW-DF2, 7 differences between them of over 0.2 eV (0.61 on average) were 25% off, and 100% had the right sign. So rev-vdW-DF2 missed our pass mark (0.2 eV and 25%, with differences under 50% off and 85% right in sign). Trends between faces are barely tested. No measured case had a halogen, a precursor or a large ligand, or was on Mo or a compound.", "In all 26 whole reactions that were checked against tabulated enthalpies (of metal halides, carbonyls and RuO₄), all four methods put the way from the gaseous precursor to the film too far uphill, by a mean 1.6 to 1.9 eV a molecule (47% to 57% of the mean size). Their spread doesn't show this error, and how it's shared among the steps is unknown.", "A random 75 early fragments were searched again, about three times as hard and from another seed. In rev-vdW-DF2 that found a state over 0.1 eV lower (3% of a mean formation energy) in 6 of them, by at most 0.8 eV. The larger ones among them had had about 50 to 65 starts on PET-MAD, where later ones have 112."], "first_starts_that_became_something_else_on_PET-MAD": {"Mo(CH3)F3* + F*": 48, "Mo(CH3)F2* + 2 F*": 9, "MoF4* + CH3*": 5, "MoF3* + CH3* + F*": 4}, "formation_energy_eV": {"reaction": "Mo(solid) + CH4(g) + 4 HF(g) → Mo(CH3)F4* + 2.5 H2(g)", "rev-vdW-DF2": -3.31, "r²SCAN+rVV10": -3.85, "optB88-vdW": -3.69, "RPBE": -1.78, "range": "2.07 eV, 66% of their mean size (0.54 eV without RPBE)", "signs": "agree"}, "in_rev-vdW-DF2": {"bonded": "Mo to 4 Mo; C to 1 Mo; H to 1 Mo; F to 1 Mo (×3)", "bonds_to_the_slab_Å": {"Mo1–Mo(s)": [2.63, 2.63, 2.87, 2.94], "C2–Mo(s)": [2.38], "H3–Mo(s)": [2.01], "F6–Mo(s)": [2.07], "F7–Mo(s)": [2.15], "F8–Mo(s)": [2.15]}, "own_bonds_Å": {"Mo1–C2": 2.18, "C2–H3": 1.16, "C2–H4": 1.1, "C2–H5": 1.1, "Mo1–F6": 2.15, "Mo1–F7": 2.02, "Mo1–F8": 2.02, "Mo1–F9": 1.94}, "bader_charge_e": -1.42, "bader_charges_e": {"Mo1": 1.63, "C2": -0.45, "H3": -0.07, "H4": 0.06, "H5": 0.06, "F6": -0.68, "F7": -0.67, "F8": -0.67, "F9": -0.62}, "work_function_eV": {"clean": 4.84, "with_it": 5.62}, "d_band_centre_of_the_bonded_atoms_when_clean_eV": -0.21, "largest_move_of_a_slab_atom_Å": 0.2, "wavenumbers_cm-1": "77 81 104 123 129 146 167 182 194 268 295 312 319 335 429 451 469 483 578 622 764 1221 1288 1431 2284 2942 3006", "poses_and_their_eV_above_it_on_the_structures_mesh": [["Mo to 4 Mo; C to 1 Mo; H to 1 Mo; F to 1 Mo (×3)", 0.0], ["Mo to 4 Mo; F to 1 Mo (×3); F to 2 Mo", 0.04], ["Mo to 4 Mo; F to 1 Mo (×4)", 0.06]], "structure_Å": "Mo1 0.00 0.00 2.10; C2 1.74 -1.23 2.55; H3 2.54 -1.79 1.92; H4 2.36 -0.57 3.18; H5 1.32 -2.03 3.18; F6 -1.76 1.24 2.19; F7 -1.26 -1.58 2.20; F8 1.07 1.72 2.20; F9 -0.12 0.09 4.03; Mo(s) -0.96 -1.37 0.08; Mo(s) -1.78 1.26 0.12; Mo(s) 1.74 -1.23 0.17; Mo(s) 0.97 1.36 0.08"}, "doubts": ["Some of these results are doubtful; see the notes after them."], "notes_on_the_results": {"doubts": ["In DFT 2 of its 5 starts didn't stay whole, and the lowest of those became Mo(CH3)F3* + F*, so this minimum may be a high and short-lived one, whose energy is no guide to how strongly the face binds it."]}, "run_times": ["a search for a fragment's poses with the learned potential PET-MAD (73 atoms): 606 s on 16 vCPUs (Intel Xeon).", "relaxations with a learned potential, and not DFT (73 atoms): 32 s on one shared H100.", "rev-vdW-DF2 relaxation of a slab, 6 runs (64 to 73 atoms): 29 to 691 s each on 16 vCPUs (AMD EPYC, Intel Xeon).", "rev-vdW-DF2 single point on a slab, with a search for lower electronic states, 4 runs (64 to 73 atoms): 20 to 741 s each on 16 vCPUs (AMD EPYC, Intel Xeon).", "r²SCAN+rVV10 single point on a slab, with a search for lower electronic states, 2 runs (64 to 73 atoms): 166 to 309 s each on 16 vCPUs (AMD EPYC, Intel Xeon).", "optB88-vdW single point on a slab, with a search for lower electronic states, 2 runs (64 to 73 atoms): 41 to 99 s each on 16 vCPUs (AMD EPYC).", "RPBE single point on a slab, with a search for lower electronic states, 2 runs (64 to 73 atoms): 45 to 56 s each on 16 vCPUs (AMD EPYC, Intel Xeon).", "rev-vdW-DF2 force constants of an adsorbate by finite differences in the DFT code, 2 runs (73 atoms): 372 to 961 s each on 16 vCPUs (Intel Xeon)."]}